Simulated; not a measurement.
{"formula": "La8P3Te4Se", "space_group": "R-3m", "property": "orbital make-up of the electronic states", "method": {"name": "r²SCAN+rVV10, with Löwdin's projections of the states", "program": "our DFT code", "known_error": "In our tests on 61 crystals, our DFT code and VASP agreed within 0.05 eV on a centre and 1 point on a share nine times in ten, but another choice of orbitals often changes a share by 10 to 60% of itself, and typically moves a centre by 0.1 eV, or by 0.3 for an early metal's d and 0.7 for a metal's p."}, "notes": ["Our DFT code projects the states on free atoms' orbitals, made orthogonal by Löwdin's method, and our own script averages over energy, so counts and shares are approximate.", "A shell's centre is the mean energy of the middle 80% of its filled states, over all its element's atoms, and its marks are the means around their 10% and 90% points. Its count includes its share of the bonds, so a formally empty shell has one too.", "Energies are from the Fermi level, and states are counted down to −12 eV, or −17 for La 5d, P 3p, Te 5s, Te 5p and Se 4p. A shell may have gaps between its marks, so its centre is a mean and needn't be a level. Weight in a distant band can pull a mark far out, and the centre too.", "Densities of states are of both spins, and are converged to about 5%, except beside narrow peaks and in dips. Those at the Fermi level are averaged over about 0.1 eV, so beside a steep edge they take in its tail.", "The rest of the states lies in shells that aren't named, such as most elements' outer s, or in no orbital, as between the atoms. Most metals' empty p shells aren't projected on, so their neighbours' counts and shares take in part of that weight.", "The d shell of La is wide enough to take in part of the neighbours' states, so its weight in the filled states and at the Fermi level can be too high.", "The f shell of La is empty in the free atom, so its count is mixed in from other states, and its weight in the filled states and at the Fermi level depends much on the projection.", "These states are calculated without spin–orbit coupling, which would split Se 4p and Te 5p."], "values": {"filled_shells": {"La 5d": {"electrons_per_atom": 2.1, "centre_eV": null, "lower_mark_eV": null, "upper_mark_eV": -0.3}, "La 4f": {"electrons_per_atom": 0.2, "centre_eV": -2.3, "lower_mark_eV": -5.0, "upper_mark_eV": -0.2}, "P 3p": {"electrons_per_atom": 3.8, "centre_eV": -2.7, "lower_mark_eV": -3.6, "upper_mark_eV": -2.3}, "Te 5s": {"electrons_per_atom": 1.6, "centre_eV": -11.85, "lower_mark_eV": -12.0, "upper_mark_eV": -11.6}, "Te 5p": {"electrons_per_atom": 4.4, "centre_eV": -3.53, "lower_mark_eV": -4.5, "upper_mark_eV": -2.5}, "Se 4p": {"electrons_per_atom": 4.4, "centre_eV": -4.32, "lower_mark_eV": -4.9, "upper_mark_eV": -3.4}}, "states_at_the_fermi_level_per_eV_per_atom": 0.39, "mean_states_per_eV_per_atom_in_ranges_from_the_fermi_level": {"−1.5 to 0 eV": 0.21, "−0.3 to 0 eV": 0.45, "0 to 0.3 eV": 0.44, "0 to 1.5 eV": 0.83}, "shares_at_the_fermi_level_percent": {"La 5d": 76, "La 4f": 12, "Te 5p": 4, "P 3p": 2, "Se 4p": 1, "the rest": 5}, "states_at_the_fermi_level_per_eV_per_atom_of_its_element": {"La 5d": 0.59, "La 4f": 0.091, "P 3p": 0.049, "Te 5s": 0.002, "Te 5p": 0.066, "Se 4p": 0.038}}, "structure": {"cell": {"a": 8.736, "c": 22.228}, "sites": [["La", "6c", 0, 0, 0.2385], ["La", "18h", 0.1623, 0.8377, 0.0939], ["P", "9d", 0.5, 0, 0.5], ["Te", "3a", 0, 0, 0], ["Te", "9e", 0.5, 0, 0], ["Se", "3b", 0, 0, 0.5]], "relaxed_in": "r²SCAN+rVV10", "starting_structure": "a calculated one from the Alexandria database"}, "ground_state": {"method": "r²SCAN+rVV10", "program": "our DFT code", "energy_above_hull_meV_per_atom": 0, "magnetic_order": "none"}, "notes_on_the_results": {"notes": ["Part of La 5d lies far down, among the s bands, which pull its lower mark down to −8.3 eV, and can pull its centre too, which comes out at −2.98 eV, so neither is given as a value.", "Within 1.5 eV of the Fermi level the density of states, per eV and atom and averaged over about 0.1 eV, is highest (2.41) at the upper end of that range. Unaveraged, it is under 0.002, as in a gap or a very light band, from about −1.77 to −1.27 eV."]}, "run_times": {"this_property": ["Our DFT code, r²SCAN+rVV10 single point with density of states (16 atoms, 5×5×5 k-mesh, 9×9×9 k-mesh for the density of states): 52 s on 16 vCPUs (AMD EPYC)."]}}